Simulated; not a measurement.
{"formula": "TiBr2", "space_group": "P-3m1", "property": "relaxed structure and ground state", "method": {"name": "r²SCAN0", "program": "dft", "in_general": "The crystal is relaxed with density functional theory in a plane-wave PAW code, using r²SCAN0, a hybrid of r²SCAN with a quarter of exact exchange, with spin. DFT starts from a learned potential's guess (PET-MAD or PET-OMat) where that lies near the starting structure, and from the starting structure too where the guess goes far. A few collinear magnetic orders are tried wherever a moment survives, and the relaxation keeps the starting symmetry unless such an order lowers it. All this is at 0 K, for perfectly ordered crystals, without zero-point energy, spin–orbit coupling, a Hubbard U or long-range dispersion forces. Here r²SCAN relaxes each crystal first and searches its magnetic orders. r²SCAN0 then relaxes it again on a coarser k-mesh, and its energy is corrected to the usual mesh by the change that r²SCAN shows between the two. In HSE06, where we tested it, that leaves an error of about 2 meV per atom in an insulator, and up to 20 in a metal. Where both functionals give a crystal no moments and a gap of over 0.15 eV, and r²SCAN shows that the coarser mesh displaces its structure, that is corrected in the same way."}, "values": {"volume_Å3_per_atom": 28.65, "density_g_per_cm3": 4.01, "formation_energy_eV_per_atom": -1.731, "band_gap_eV": 4.02, "least_direct_gap_eV": 4.18, "magnetic_order": "antiferromagnetic", "net_spin_moment_μB_per_formula_unit": 0.0, "largest_atomic_spin_moment_μB": 1.64}, "structure": {"cell": {"a": 3.91, "c": 6.493}, "sites": [["Ti", "1a", 0, 0, 0], ["Br", "2d", "1/3", "2/3", 0.231]], "relaxed_in": "r²SCAN0", "starting_structure": "a calculated one from the Materials Project", "before_relaxation": {"space_group": "P-3m1", "cell": {"a": 3.881, "c": 6.424}, "sites": [["Ti", "1a", 0, 0, 0], ["Br", "2d", "1/3", "2/3", 0.2349]]}}, "measured": ["Measured at an unlisted temperature: a = 3.629 Å and c = 6.492 Å (Ehrlich et al., Zeitschrift für anorganische und allgemeine Chemie 312, 80, 1961; COD 1535971). The relaxed volume is 16.1% larger. Only the cell is compared, since that entry's coordinates are uncertain."], "notes_on_the_results": {"notes": ["Relaxed TiBr₂: space group P-3m1, 3 atoms in the primitive cell, 28.65 Å³ per atom, 4.01 g/cm³", "Neighbours: Ti has 6 Br at 2.71 Å [TiBr₆ octahedron]. Br has 3 Ti at 2.71 Å. The shortest Ti–Ti distance is 3.91 Å.", "The strongest bonds, judged by their lengths, form layers, and the shortest contact between those is Br–Br at 4.16 Å.", "DFT ends in this structure both from the starting structure and from a learned potential's guess.", "Formation energy: −1.731 eV per atom, from ω-Ti (space group P6/mmm, ferrimagnetic in the lowest state that our search found in r²SCAN0, unlike the real metal; r²SCAN0 puts this form 99 meV per atom lower than hcp Ti) and solid Br₂ (space group Cmce).", "Magnetism: undecided, since the states that were compared may fill their orbitals differently. The results here are for the one that ends lowest, which is antiferromagnetic, with no net moment. That doubt is from r²SCAN's search. Spins are opposed in 2/3 of the Ti–Ti pairs at 3.91 Å. The spins form alternating (011) layers, 3.0 Å apart. The moments within atomic spheres, whose radii are about 0.4 of each atom's shortest bond and so grow with it, are Ti ±1.64 μB. r²SCAN searched the magnetic orders from seven collinear starts, and its best with opposed spins was then relaxed in r²SCAN0, as were parallel spins. In r²SCAN0 it lies 16.3 meV per Ti below them.", "This order strains the crystal by up to 0.4%, which is averaged out in the structure above.", "r²SCAN had relaxed the crystal to 27.67 Å³ per atom.", "Band gap (r²SCAN0): 4.02 eV, indirect. The least direct gap is 4.18 eV. That is in the zone of the magnetic cell, which is twice as large as the crystal's primitive cell and folds its bands. On this structure r²SCAN's gap is 0.96 eV, and its least direct gap is 1.09 eV."]}, "run_times": {"this_calculation": ["r²SCAN single point, 19 runs: from 3 s (3 atoms, 196 k-points, light settings) to 14 s (6 atoms, 240 k-points, spin-polarised) on 4 vCPUs, summing to 2.0 min.", "r²SCAN relaxation, 4 runs (3 atoms, spin-polarised): from 4 s (144 k-points, 2 steps) to 13 s (576 k-points, 9 steps) on 4 vCPUs (AMD EPYC), summing to 27 s.", "r²SCAN relaxation, 2 runs (6 atoms, spin-polarised): 6 s (240 k-points, 2 steps) and 8 s (135 k-points, 6 steps) on 16 vCPUs.", "r²SCAN0 single point, 4 runs (spin-polarised): from 16 s (3 atoms, 144 k-points) to 53 s (6 atoms, 48 k-points) on 16 vCPUs, summing to 1.9 min.", "PBEsol+U single point, 6 runs (spin-polarised): from 2 s (3 atoms, 36 k-points) to 5 s (6 atoms, 16 k-points) on 4 vCPUs (AMD EPYC), summing to 19 s.", "PBEsol+U search for the lowest filling of the orbitals, 3 runs (spin-polarised, light settings): from 2 s (3 atoms, 36 k-points) to 13 s (6 atoms, 16 k-points) on 4 vCPUs (AMD EPYC), summing to 20 s.", "r²SCAN0 single point, 3 runs (spin-polarised): from 18 s (3 atoms, 144 k-points) to 87 s (6 atoms, 72 k-points) on 16 vCPUs (AMD EPYC), summing to 2.6 min.", "r²SCAN0 relaxation, 3 runs (spin-polarised): from 36 s (3 atoms, 144 k-points, 7 steps) to 71 s (6 atoms, 72 k-points, 4 steps) on 16 vCPUs (AMD EPYC), summing to 2.7 min.", "r²SCAN single point with band energies, 2 runs (6 atoms, 240 k-points, spin-polarised): 20 s (bands at 205 k-points) and 29 s (bands at 40 k-points) on 16 vCPUs (Intel Xeon).", "r²SCAN0 single point with band energies (6 atoms, 48 k-points, bands at 4 k-points, spin-polarised): 78 s on 16 vCPUs (Intel Xeon).", "Together these used 2.8 vCPU-hours."]}}